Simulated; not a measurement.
{"title": "A matched pair for the selective deposition of Mo: Mo(NtBu)₂(NMe₂)₂, with no inhibitor, on H-terminated Si and on SiO₂", "precursor": "Mo(NtBu)₂(NMe₂)₂ [bis(tert-butylimido)bis(dimethylamido)molybdenum]", "co-reactant": "H₂ [hydrogen]", "series": ["Selective deposition: Mo(NtBu)₂(NMe₂)₂ [bis(tert-butylimido)bis(dimethylamido)molybdenum], with no inhibitor, on two surfaces. The first is each member in turn, and the second is amorphous SiO₂ with 4.1 OH per nm²", "Selective deposition: each precursor, with no inhibitor, on two surfaces. The first is Si(100)-(2×1), with one H on each dimer atom, and the second is amorphous SiO₂ with 4.1 OH per nm²"], "method": "Plane-wave PAW DFT, on periodic slabs. Learned potentials quenched any glass and proposed the poses and paths, and r²SCAN+rVV10 refined the lowest, so it gives the structures, bond lengths and charges. The other functionals' energies are single points on those structures, with hybrids only where the slab has a gap. A lower pose or path may exist, and only a few sorts of first reaction were searched.", "known_errors": "Such calculations failed our test of whether they predict a measured selectivity. A kinetic rule, which we fixed beforehand, turned their energies into a call of growth on one surface, on the other, or with no selectivity. It was right for 22 of 50 published cases (44%), where always saying “no selectivity” is right for 25. Of the 25 selective cases it got 6 and had 3 backwards, and it called 9 of the other 25 selective. Where all the functionals agreed it was right for 19 of 38. On 24 further cases it got 11, as does that same guess. This tests the slabs, the energies and that rule together, and says nothing of any one energy's accuracy. The simpler comparisons of rates that are given here weren't tested themselves, and neither they nor the methods' agreement should be read as a forecast of whether or where a film grows. Each surface is one small, ideal patch, which is taken to stay as it is. A rate is that of the most reactive site that was found, however scarce, so a face with few such sites can seem as reactive as one with many. Steps, grain boundaries, dirt, later reactions, the precursor's decomposition in the gas and the growth of nuclei are left out, so a ratio of first steps' rates isn't a film's selectivity. This method's transition states missed our check against measurements: r²SCAN+rVV10 put 18 of 19, mostly of small molecules on silicon and metals, lower against the gas than experiments do, and was off by 0.38 eV on average (76% of their mean size, or 3.7 decades in a rate at 250 °C), and rev-vdW-DF2 by 0.30 eV (59%). A second check judged r²SCAN+rVV10's mean errors by pass marks that we fixed beforehand. Its measurements are mostly of small molecules, and its desorptions mostly of weakly bound ones, near 200 K. The 55 free-energy barriers to desorption from metals were 22% off, mostly too high, which passes, but is no better than guessing one value for all (rev-vdW-DF2 was 30% off, mostly too low, and misses). Without Au and Ag r²SCAN+rVV10's error is 32%, which would miss. The 31 on bare oxides and graphite were 18% off, which passes (rev-vdW-DF2 was 29% off, and misses). The 20 prefactors of desorption were 1.5 decades off, mostly too high, which only just passes, but is no better than guessing one value for all. The 16 free-energy barriers to a first reaction on metals were 26% off, mostly too low, which misses (rev-vdW-DF2 was 26% off, mostly too low, and misses). The 14 free-energy barriers to a layer's decomposition on metals were 51% off, mostly too high, which misses, and is no better than guessing one value for all (rev-vdW-DF2 was 50% off, and misses). The worst was four times too high, in a perfect layer that left its fragments no free site, and 3 more layers gave no value. The 10 chances that a precursor reacts at a collision were 4.2 decades off, too high in 8, which misses, and is no better than guessing one value for all (rev-vdW-DF2 was 4.0 decades off, too high in 8, and misses). About half of those references are our estimates from the dose that saturates a face, whereas the calculation is for its best site. The 12 chances that H₂ or CH₄ reacts at a collision with a metal were 1.6 decades off, too high in 12, which passes (rev-vdW-DF2 was 1.0 decades off, too high in 10, and passes). The 43 full layers' densities were 27% off, which misses. On metals the outcome was right for 42 of 43 molecules that react on heating, and 18 of 27 that leave whole, which misses. Another 5 of its slowest cases hadn't ended. No rate was checked for a precursor of Mo, Ru or Hf, on a native oxide, or for any precursor on a layer. Our H-terminated Si(100) is taken to keep all its H, but a dimer's loss of H₂ costs only 2.2 eV on average in r²SCAN+rVV10. So a hot face has some bare dimers, whose reactions are left out, and can outweigh those that are given. The SiO₂ slab isn't in its lowest form. The values here count from the slab as it was prepared, unless they say otherwise.", "definitions": "Energies are electronic ones, in eV, with no zero-point term. A binding energy, a top and a reaction energy count from the surface and the molecule apart, and are negative where they lie lower. A reaction's top is its highest saddle, or what stands in for one, and its products may lie higher still. Its barrier is that top above the whole molecule's bound state, as it's given. No barrier was searched between that state and the gas or a path's start, so the desorption barrier is taken as the binding's size. A reaction's values are those of the site where its path was followed, and its product may lie lower at another. A table of the fastest reaction's rates takes each method's own fastest at each temperature. A star marks what is bound to the surface, and ·H a molecule or ligand that has taken up a hydrogen.", "rates": {"about": "Rates are by transition-state theory, from each named method's energies on r²SCAN+rVV10's structures, with a value for each temperature. The spread is the range of the methods' logarithms. rev-vdW-DF2 and optB88-vdW are close kin, so their agreement shows little. Gases are ideal, with their translation, rigid rotation, symmetry number and spin. Calculated vibrations are r²SCAN+rVV10's harmonic ones, of the whole molecule and of the surface's light atoms that it engages. A small imaginary one counts as real, and any under 50 cm⁻¹ is raised to that. Estimated vibrations come from a rule of ours, which turns a gas's rigid motions into soft vibrations and is fitted to calculated ones, so their prefactors are only typical ones. On 919 calculated states, most of them outside that fit, it misses the free energy's thermal part by 12% on average (about 13-fold in a rate at 280 °C), and by far more with bulky ligands, so it's shifted to match a like calculated state where there is one. Where H₂ meets a precursor's fragment, the estimate for a top or an added product is instead the median of the like calculated ones, which misses those by 7% on average. Every site is taken to cover 0.2 nm², to match the calculated one, to ignore its neighbours and to trap each molecule that strikes it while it's empty. Desorption follows from that by detailed balance. “At once” marks a constant over kT/h, about 10¹³ s⁻¹, where this theory fails and no spread is given. A reaction's rate is how fast an unreacted site is converted for good, if that were its only reaction. A product can fall back until its by-product leaves, or until a further step uses it up, which is assumed to take a second. Only the time that a site spends unreacted is counted, so a rate can exceed that step's. A reaction with no barrier, whose product lies below the bound molecule, is taken straight from the gas, with no wait as that molecule, so its rate is an upper limit. The rate includes the wait for a molecule, so it can't exceed the collisions, and methods that all reach that limit may still differ on the barrier. Tunnelling, other conformers and a weakly bound molecule's free gliding are left out, so the spread isn't the whole error. These are single steps on an ideal face, and not rates of growth.", "celsius": [150, 250, 350], "pressures_Pa": {"precursor": 10, "co-reactant": 100}}, "surfaces": {"H-terminated Si": {"is": "Si(100)-(2×1), with one H on each dimer atom", "note": "This is the flat monohydride, whereas a wafer that was last cleaned in HF is rougher and richer in H.", "slab's_band_edges_from_the_vacuum_eV": {"r²SCAN+rVV10": {"highest_filled": -5.39, "lowest_empty": -3.4}, "HSE06-D3(BJ)": {"highest_filled": -5.63, "lowest_empty": -3.21}}}, "SiO₂": {"is": "amorphous SiO₂ with 4.1 OH per nm²", "note": "This is one patch of 1.5 nm² of one glass, whose sites differ from each other and from other patches'. It has strained small rings, and hollows about 5 Å deep.", "slab's_band_edges_from_the_vacuum_eV": {"r²SCAN+rVV10": {"highest_filled": -8.15, "lowest_empty": -1.93}, "HSE06-D3(BJ)": {"highest_filled": -9.09, "lowest_empty": -1.75}}}}, "precursor_on_the_clean_surfaces": {"H-terminated Si": {"cell": "2.36 nm², 160 atoms before the gas, 2×2 k-points and 510 eV", "whole_molecule": {"held_by": "no bond or hydrogen bond, going by distances", "shortest_distances_Å": {"its H to the face's Si": 3.19}, "binding_energy_eV": {"r²SCAN+rVV10": -0.68, "rev-vdW-DF2": -0.63, "optB88-vdW": -0.88, "HSE06-D3(BJ)": -0.84, "ωB97M-V": -0.83, "spread": "0.25 eV (37%)"}, "vibrations": "calculated", "desorption": {"log10_rate_constant_per_second": {"r²SCAN+rVV10": [12.6, "at once", "at once"], "rev-vdW-DF2": ["at once", "at once", "at once"], "optB88-vdW": [10.2, 12.0, "at once"], "HSE06-D3(BJ)": [10.7, 12.4, "at once"], "ωB97M-V": [10.8, 12.5, "at once"]}}}, "fastest_reaction_by_r²SCAN+rVV10_at_250_C": {"equation": "Si–H* + Mo(NtBu)₂(NMe₂)₂ → Si–Mo(NtBu)₂(NMe₂)* + HNMe₂", "doubts": ["Some of these results are doubtful; see the notes after them."], "sort": "exchange of its NMe₂ with the face's Si–H", "lengths_at_its_top_Å": {"Si–H, parting": 1.79, "H–N, forming": 1.34, "Mo–Si, forming": 4.44}, "barrier_eV": {"r²SCAN+rVV10": 0.55, "rev-vdW-DF2": 0.5, "optB88-vdW": 0.59, "HSE06-D3(BJ)": 0.56, "ωB97M-V": 0.82, "spread": "0.32 eV (58%)"}, "top_eV": {"r²SCAN+rVV10": -0.13, "rev-vdW-DF2": -0.13, "optB88-vdW": -0.3, "HSE06-D3(BJ)": -0.28, "ωB97M-V": -0.02, "spread": "0.28 eV (215%)"}, "reaction_energy_with_the_by_product_in_the_gas_eV": {"r²SCAN+rVV10": -0.42, "rev-vdW-DF2": -0.42, "optB88-vdW": -0.58, "HSE06-D3(BJ)": -0.8, "ωB97M-V": -0.63, "spread": "0.38 eV (90%)"}, "vibrations": "calculated", "log10_prefactor_per_second_at_250_C": 13.3, "notes_on_the_results": {"doubts": ["Its saddle is that of one stage of the reaction, and wasn't joined to the reactants and the product, so a higher one may lie on the way."]}}, "log10_rate_of_the_fastest_reaction_per_site_per_second": {"r²SCAN+rVV10": [-1.6, -1.8, -1.9], "rev-vdW-DF2": [-1.7, -1.8, -1.9], "optB88-vdW": [0.3, -0.2, -0.6], "HSE06-D3(BJ)": [0.1, -0.4, -0.7], "ωB97M-V": [-3.0, -2.9, -2.8], "spread": [3.3, 2.7, 2.2]}, "other_reactions": [{"equation": "Mo(NtBu)₂(NMe₂)₂ → MoC₁₂H₃₀N₄(H)*, with what it took from the face in brackets", "doubts": ["Some of these results are doubtful; see the notes after them."], "r²SCAN+rVV10": {"top_eV": -0.29, "reaction_energy_eV": -0.42}, "notes_on_the_results": {"doubts": ["Its top is a constrained structure, and no saddle.", "At 250 °C its product mostly falls back."]}}, {"equation": "Si–H* + Mo(NtBu)₂(NMe₂)₂ → Si–NMe₂* + MoH(NtBu)₂(NMe₂)", "doubts": ["Some of these results are doubtful; see the notes after them."], "r²SCAN+rVV10": {"top_eV": 0.19, "reaction_energy_with_the_by_product_in_the_gas_eV": 0.07}, "notes_on_the_results": {"doubts": ["Another proposed path, which might be lower, came to nothing in DFT."]}}, {"equation": "Si–H* + Mo(NtBu)₂(NMe₂)₂ → Si–(Mo(NtBu)₂(NMe₂)₂·H)*", "r²SCAN+rVV10": {"top_eV": 0.52, "reaction_energy_eV": -0.5}, "notes_on_the_results": {"doubts": ["At 250 °C its product mostly falls back."]}}]}, "SiO₂": {"cell": "1.45 nm², 101 atoms before the gas, 1×1 k-points and 540 eV", "whole_molecule": {"held_by": "2 hydrogen bonds between its N and the face's H", "shortest_distances_Å": {"its N to the face's H": 1.77}, "bader_charge_of_the_bound_molecule_e": 0.15, "binding_energy_eV": {"r²SCAN+rVV10": -1.36, "rev-vdW-DF2": -1.24, "optB88-vdW": -1.6, "HSE06-D3(BJ)": -1.43, "ωB97M-V": -1.3, "spread": "0.36 eV (26%)"}, "vibrations": "calculated", "desorption": {"log10_prefactor_per_second_at_250_C": 21.2, "log10_rate_constant_per_second": {"r²SCAN+rVV10": [6.0, 8.9, 10.9], "rev-vdW-DF2": [7.5, 10.1, 11.9], "optB88-vdW": [3.1, 6.6, 8.9], "HSE06-D3(BJ)": [5.2, 8.3, 10.3], "ωB97M-V": [6.7, 9.5, 11.4], "spread": [4.4, 3.5, 3.0]}}}, "fastest_reaction_by_r²SCAN+rVV10_at_250_C": {"equation": "O–H* + Mo(NtBu)₂(NMe₂)₂ → O–Mo(NtBu)₂(NMe₂)* + HNMe₂", "doubts": ["Some of these results are doubtful; see the notes after them."], "sort": "exchange of its NMe₂ with the face's O–H", "reaction_energy_with_the_by_product_in_the_gas_eV": {"r²SCAN+rVV10": -1.48, "rev-vdW-DF2": -1.34, "optB88-vdW": -1.65, "HSE06-D3(BJ)": -1.62, "ωB97M-V": -1.53, "spread": "0.31 eV (21%)"}, "desorption_barrier_of_the_by_product_eV": {"r²SCAN+rVV10": 0.76, "rev-vdW-DF2": 0.64, "optB88-vdW": 0.73, "HSE06-D3(BJ)": 0.6, "ωB97M-V": 0.75, "spread": "0.16 eV (21%)"}, "vibrations": "calculated", "notes_on_the_results": {"doubts": ["No barrier was found on the path to its product, so its rate is an upper limit."]}}, "log10_rate_of_the_fastest_reaction_per_site_per_second": {"r²SCAN+rVV10": [4.2, 4.1, 4.1], "rev-vdW-DF2": [4.2, 4.1, 4.1], "optB88-vdW": [4.2, 4.1, 4.1], "HSE06-D3(BJ)": [4.2, 4.1, 4.1], "ωB97M-V": [4.2, 4.1, 4.1], "spread": [0.0, 0.0, 0.0]}, "other_reactions": [{"equation": "O–H* + Mo(NtBu)₂(NMe₂)₂ → O–Mo(NtBu)(NHtBu)(NMe₂)₂*", "doubts": ["Some of these results are doubtful; see the notes after them."], "r²SCAN+rVV10": {"top_eV": -1.3, "reaction_energy_eV": -1.75}, "notes_on_the_results": {"doubts": ["At 250 °C its product mostly falls back.", "Another proposed path, which might be lower, came to nothing in DFT."]}}]}}, "co_reactant_on_the_clean_surface": {"H-terminated Si": {"cell": "1.18 nm², 80 atoms before the gas, 2×2 k-points and 510 eV", "whole_molecule": {"held_by": "no bond or hydrogen bond, going by distances", "shortest_distances_Å": {"its H to the face's H": 2.64}, "binding_energy_eV": {"r²SCAN+rVV10": -0.04, "rev-vdW-DF2": -0.05, "optB88-vdW": -0.07, "HSE06-D3(BJ)": -0.08, "ωB97M-V": -0.08, "spread": "0.04 eV"}, "vibrations": "calculated", "desorption": {"log10_prefactor_per_second_at_250_C": 12.4, "log10_rate_constant_per_second": {"r²SCAN+rVV10": ["at once", 12.9, 12.8], "rev-vdW-DF2": [12.8, 12.8, 12.7], "optB88-vdW": [12.6, 12.6, 12.6], "HSE06-D3(BJ)": [12.5, 12.5, 12.4], "ωB97M-V": [12.5, 12.5, 12.5], "spread": [null, 0.4, 0.4]}}}, "fastest_reaction_by_r²SCAN+rVV10_at_250_C": {"equation": "H₂ → H* + H*, opening one of the face's Si–Si bonds", "sort": "scission of its H–H bond", "lengths_at_its_top_Å": {"H–H, parting": 0.88, "Si–Si, parting": 3.15, "H–Si, forming": 1.79}, "barrier_eV": {"r²SCAN+rVV10": 2.54, "rev-vdW-DF2": 2.47, "optB88-vdW": 2.51, "HSE06-D3(BJ)": 2.5, "ωB97M-V": 2.72, "spread": "0.25 eV (10%)"}, "top_eV": {"r²SCAN+rVV10": 2.5, "rev-vdW-DF2": 2.42, "optB88-vdW": 2.44, "HSE06-D3(BJ)": 2.42, "ωB97M-V": 2.64, "spread": "0.22 eV (9%)"}, "reaction_energy_eV": {"r²SCAN+rVV10": -0.21, "rev-vdW-DF2": -0.17, "optB88-vdW": -0.25, "HSE06-D3(BJ)": -0.23, "ωB97M-V": -0.33, "spread": "0.16 eV (76%)"}, "vibrations": "calculated", "log10_prefactor_per_second_at_250_C": 10.6}, "log10_rate_of_the_fastest_reaction_per_site_per_second": {"r²SCAN+rVV10": [-25.9, -20.1, -16.2], "rev-vdW-DF2": [-24.8, -19.3, -15.5], "optB88-vdW": [-25.2, -19.5, -15.7], "HSE06-D3(BJ)": [-24.8, -19.3, -15.5], "ωB97M-V": [-27.5, -21.5, -17.3], "spread": [2.7, 2.2, 1.8]}}}, "co_reactant_on_what_the_precursor_leaves_at_250_C": {"H-terminated Si": {"the_fragment": "It's the product of Si–H* + Mo(NtBu)₂(NMe₂)₂ → Si–Mo(NtBu)₂(NMe₂)* + HNMe₂. The fragment is taken as given. By r²SCAN+rVV10 at 250 °C and 10 Pa it forms at 10^-1.8 s⁻¹ for each site. That first reaction has doubts of its own. An atom that is called the face's may be the fragment's.", "cell": "2.36 nm², 197 atoms before the gas, 2×2 k-points and 510 eV", "whole_molecule": {"held_by": "no bond or hydrogen bond, going by distances", "shortest_distances_Å": {"its H to the face's H": 2.55}, "binding_energy_eV": {"r²SCAN+rVV10": -0.04, "rev-vdW-DF2": -0.04, "optB88-vdW": -0.05, "HSE06-D3(BJ)": -0.06, "ωB97M-V": -0.06, "spread": "0.02 eV"}, "vibrations": "calculated", "desorption": {"log10_rate_constant_per_second": {"r²SCAN+rVV10": ["at once", "at once", 13.0], "rev-vdW-DF2": ["at once", "at once", 13.0], "optB88-vdW": ["at once", 13.0, 12.9], "HSE06-D3(BJ)": ["at once", 12.9, 12.8], "ωB97M-V": ["at once", 12.9, 12.9], "spread": [null, null, 0.2]}}}, "fastest_reaction_by_r²SCAN+rVV10_at_250_C": {"equation": "Mo(NtBu)₂(NMe₂)* + H₂ → MoH(NtBu)(NHtBu)(NMe₂)*", "doubts": ["Some of these results are doubtful; see the notes after them."], "sort": "transfer of its hydrogen to the fragment's NtBu", "lengths_at_its_top_Å": {"H–H, parting": 1.06, "H–N, forming": 1.33, "Mo–H, forming": 2.03}, "barrier_eV": {"r²SCAN+rVV10": 1.17, "rev-vdW-DF2": 1.2, "optB88-vdW": 1.28, "HSE06-D3(BJ)": 1.16, "ωB97M-V": 1.34, "spread": "0.18 eV (15%)"}, "top_eV": {"r²SCAN+rVV10": 1.13, "rev-vdW-DF2": 1.16, "optB88-vdW": 1.23, "HSE06-D3(BJ)": 1.1, "ωB97M-V": 1.29, "spread": "0.19 eV (17%)"}, "reaction_energy_eV": {"r²SCAN+rVV10": -0.18, "rev-vdW-DF2": -0.04, "optB88-vdW": 0.01, "HSE06-D3(BJ)": -0.28, "ωB97M-V": -0.26, "spread": "0.29 eV (161%)"}, "vibrations": "calculated", "log10_prefactor_per_second_at_250_C": 10.0, "notes_on_the_results": {"doubts": ["By r²SCAN+rVV10 at 250 °C its product mostly falls back, so its rate rests on the assumed further step, and would be higher if that is quicker."]}}, "log10_rate_of_the_fastest_reaction_per_site_per_second": {"r²SCAN+rVV10": [-10.3, -9.4, -9.2], "rev-vdW-DF2": [-11.1, -10.7, -9.6], "optB88-vdW": [-11.7, -11.2, -9.9], "HSE06-D3(BJ)": [-9.9, -8.4, -8.6], "ωB97M-V": [-12.0, -9.2, -8.8], "spread": [2.1, 2.8, 1.3]}, "other_reactions": [{"equation": "Mo(NtBu)₂(NMe₂)* + H₂ → MoH(NtBu)₂* + HNMe₂", "r²SCAN+rVV10": {"top_eV": 1.52, "reaction_energy_with_the_by_product_in_the_gas_eV": 0.86}}]}, "SiO₂": {"the_fragment": "It's the product of O–H* + Mo(NtBu)₂(NMe₂)₂ → O–Mo(NtBu)₂(NMe₂)* + HNMe₂. The fragment is taken as given. By r²SCAN+rVV10 at 250 °C and 10 Pa it forms at 10^4.1 s⁻¹ for each site. An atom that is called the face's may be the fragment's.", "cell": "1.45 nm², 138 atoms before the gas, 1×1 k-points and 540 eV", "whole_molecule": {"held_by": "no bond or hydrogen bond, going by distances", "shortest_distances_Å": {"its H to the face's Si": 3.31}, "bader_charge_of_the_bound_molecule_e": 0.0, "binding_energy_eV": {"r²SCAN+rVV10": -0.06, "rev-vdW-DF2": -0.07, "optB88-vdW": -0.1, "HSE06-D3(BJ)": -0.09, "ωB97M-V": -0.08, "spread": "0.04 eV"}, "vibrations": "calculated", "desorption": {"log10_prefactor_per_second_at_250_C": 12.5, "log10_rate_constant_per_second": {"r²SCAN+rVV10": [12.9, 12.8, 12.8], "rev-vdW-DF2": [12.8, 12.7, 12.7], "optB88-vdW": [12.4, 12.4, 12.4], "HSE06-D3(BJ)": [12.5, 12.5, 12.5], "ωB97M-V": [12.6, 12.6, 12.6], "spread": [0.5, 0.4, 0.4]}}}, "fastest_reaction_by_r²SCAN+rVV10_at_250_C": {"equation": "Mo(NtBu)₂(NMe₂)* + H₂ → MoH(NtBu)₂* + HNMe₂", "sort": "transfer of its hydrogen to the fragment's NMe₂", "lengths_at_its_top_Å": {"H–H, parting": 0.97, "H–N, forming": 1.46, "Mo–H, forming": 1.89}, "barrier_eV": {"r²SCAN+rVV10": 1.22, "rev-vdW-DF2": 1.27, "optB88-vdW": 1.3, "HSE06-D3(BJ)": 1.25, "ωB97M-V": 1.34, "spread": "0.12 eV (10%)"}, "top_eV": {"r²SCAN+rVV10": 1.17, "rev-vdW-DF2": 1.2, "optB88-vdW": 1.2, "HSE06-D3(BJ)": 1.16, "ωB97M-V": 1.26, "spread": "0.10 eV (9%)"}, "reaction_energy_with_the_by_product_in_the_gas_eV": {"r²SCAN+rVV10": 0.88, "rev-vdW-DF2": 0.88, "optB88-vdW": 0.93, "HSE06-D3(BJ)": 0.7, "ωB97M-V": 0.62, "spread": "0.31 eV (35%)"}, "desorption_barrier_of_the_by_product_eV": {"r²SCAN+rVV10": 1.06, "rev-vdW-DF2": 0.93, "optB88-vdW": 1.07, "HSE06-D3(BJ)": 0.96, "ωB97M-V": 1.06, "spread": "0.14 eV (13%)"}, "vibrations": "calculated", "log10_prefactor_per_second_at_250_C": 10.2}, "log10_rate_of_the_fastest_reaction_per_site_per_second": {"r²SCAN+rVV10": [-10.7, -8.0, -6.1], "rev-vdW-DF2": [-11.1, -8.3, -6.4], "optB88-vdW": [-11.1, -8.3, -6.4], "HSE06-D3(BJ)": [-10.7, -7.9, -6.0], "ωB97M-V": [-11.9, -8.9, -6.9], "spread": [1.2, 1.0, 0.9]}, "other_reactions": [{"equation": "Mo(NtBu)₂(NMe₂)* + H₂ → MoH(NtBu)(NHtBu)(NMe₂)*", "doubts": ["Some of these results are doubtful; see the notes after them."], "r²SCAN+rVV10": {"top_eV": 1.37, "reaction_energy_eV": 0.03}, "notes_on_the_results": {"doubts": ["At 250 °C its product mostly falls back.", "Its reaction energy is that of a lower form of the product, to which no way was calculated."]}}]}}, "comparison": {"about": "These are calculated steps on ideal slabs, and no forecast of whether or where a film grows, even where the methods agree. A rule that we built on such steps called 22 of 50 published cases of selective deposition rightly (44%), where always saying “no selectivity” gets 25. What follows comes from the same states as the rates above. The precursor's uptake is how often an empty site gains it for at least a second. Where the bound molecule stays that long, every collision is assumed to count, less any that a calculated saddle before that state turns back. Otherwise it's the collisions times the chance of its likeliest reaction that leaves its central atom there. It has a range where a product can fall back or carry that atom off, or where the whole molecule, if it ignored its neighbours, would fill most sites but leaves within a second, as the further step that uses that state up takes a second or no time. Where r²SCAN+rVV10 has a by-product leave within that second, its calculated exit is the further step, and gives no range.", "log10_of_the_precursor's_uptake_on_H-terminated Si_over_that_on_SiO₂": {"r²SCAN+rVV10": ["-5.8 to -3.9", "-5.9 to -4.4", "-5.9 to -4.7"], "rev-vdW-DF2": ["-5.8 to -4.7", -5.9, -6.0], "optB88-vdW": ["-3.9 to -2.1", "-4.3 to -2.9", "-4.6 to -3.4"], "HSE06-D3(BJ)": ["-4.1 to -1.1", "-4.5 to -2.1", "-4.7 to -2.7"], "ωB97M-V": ["-7.2 to -2.6", "-7.0 to -3.3", "-6.9 to -3.8"], "spread": [3.6, 3.8, 3.3]}, "at_250_C": "By r²SCAN+rVV10, on H-terminated Si the precursor is taken up by reacting (Si–H* + Mo(NtBu)₂(NMe₂)₂ → Si–Mo(NtBu)₂(NMe₂)* + HNMe₂), at about 10^-2 s⁻¹, or at very roughly 10^0 s⁻¹ if the product of another path (Mo(NtBu)₂(NMe₂)₂ → MoC₁₂H₃₀N₄(H)*, with what it took from the face in brackets), which can fall back, is used up at once. On H-terminated Si part of that reaction's way has no calculated top, so the rate may be too high. On SiO₂ the precursor is taken up by reacting (O–H* + Mo(NtBu)₂(NMe₂)₂ → O–Mo(NtBu)₂(NMe₂)* + HNMe₂), at about 10^4 s⁻¹. On SiO₂ DFT didn't search for a barrier on the way to that path's start, so the rate may be too high. Its calculated uptake is at least tenfold faster on SiO₂ by all 5 methods."}, "run_times": {"about": "Measured hours of all the calculations that this pair draws on, most of which other records share. A card is a GPU.", "programs": ["dft", "dft", "PET-MAD-S 1.6.0", "dft-python", "simple-dftd3 1.7"], "r²SCAN+rVV10": {"core_hours": 1616.92}, "rev-vdW-DF2": {"core_hours": 35.96}, "optB88-vdW": {"core_hours": 33.79}, "HSE06-D3(BJ)": {"core_hours": 280.88, "card_hours": 0.11}, "ωB97M-V": {"core_hours": 1033.26, "card_hours": 0.22}, "searches, and other runs": {"core_hours": 2042.57, "card_hours": 0.39}}}